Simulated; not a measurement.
{"formula": "ScNi2P2", "space_group": "P-3m1", "property": "relaxed structure and formation energy", "method": {"name": "r²SCAN", "program": "dft", "known_error": "On compounds other than oxides and halides in our tests, it missed measured formation enthalpies by 0.06 eV per atom and volumes by 1.6% on average. Its competing phases and elements may have used any of our builds. Put on one zero, their energies agreed within 0.13 meV per atom in nine of ten, but about one magnetic run in fifty ended in another state."}, "notes": ["A learned potential took the relaxation's first steps, and DFT finished it. No distortion of lower symmetry was looked for, except any that an order of spins or orbitals brings, so the crystal may be unstable against one.", "The hull is built from a list of measured and predicted phases of these elements, in the same method. Most of those were relaxed by a learned potential and then loosely by DFT, which in a few left the potential's cell as it was.", "In our tests the cohesive energies of 22 transition metals missed by 0.4 eV per atom on average, and a compound carries its elements' errors in proportion.", "The states at the Fermi level are averaged over about 0.1 eV.", "The formation energy is relative to hcp Sc (ferromagnetic in r²SCAN, unlike the real metal; the moments lower that metal by about 40 meV per Sc atom), ferromagnetic fcc Ni and black P (measured enthalpies usually start from red P or else from white P, which lies higher)."], "structure": {"cell": {"a": 3.703, "c": 6.031}, "sites": [["Sc", "1a", 0, 0, 0], ["Ni", "2d", "1/3", "2/3", 0.3654], ["P", "2d", "1/3", "2/3", 0.7324]], "relaxed_in": "r²SCAN", "before_relaxation": {"source": "a calculated one from the Alexandria database", "space_group": "P-3m1", "cell": {"a": 3.728, "c": 6.044}, "sites": [["Sc", "1a", 0, 0, 0], ["Ni", "2d", "1/3", "2/3", 0.364], ["P", "2d", "1/3", "2/3", 0.7346]]}}, "values": {"formation_energy_eV_per_atom": -0.982, "energy_above_hull_meV_per_atom": 36, "cohesive_energy_eV_per_atom": 5.0, "band_gap_eV": 0.0, "states_at_fermi_level_per_eV_per_atom": 0.84, "unenhanced_sommerfeld_coefficient_mJ_per_K2_per_mol_of_atoms": 1.98, "density_g_per_cm3": 5.2, "volume_Å3_per_atom": 14.32, "magnetic_order": "none", "dimensions_of_bonding": 3, "is_polar": false, "nearest_neighbours_Å": {"Ni–P": 2.21, "Sc–P": 2.68}, "neighbours": {"Sc": "6 P at 2.68 Å and 6 Ni at 3.07 Å [ScP₆ octahedron]", "Ni": "4 P (1 at 2.21 and 3 at 2.22 Å), 3 Ni at 2.68 Å and 3 Sc at 3.07 Å [NiP₄ tetrahedron, angles 105 to 113°]", "P": "4 Ni (1 at 2.21 and 3 at 2.22 Å) and 3 Sc at 2.68 Å"}, "shortest_distances_of_other_pairs_Å": {"Sc–Sc": 3.7}, "lowest_mixture_of_other_formulas": [{"formula": "Sc2Ni12P7", "space_group": "P-6", "share_of_atoms": 0.663, "formation_energy_eV_per_atom": -0.796, "structure_is_from": "the Materials Project"}, {"formula": "ScP", "space_group": "Fm-3m", "share_of_atoms": 0.274, "formation_energy_eV_per_atom": -1.693, "structure_is_from": "the Materials Project"}, {"formula": "NiP2", "space_group": "Pnnm", "share_of_atoms": 0.063, "formation_energy_eV_per_atom": -0.436, "structure_is_by_analogy": true}], "energy_above_that_mixture_meV_per_atom": 36}, "notes_on_the_results": {"notes": ["Through its 6 P, Sc shares edges with 6 Sc and 6 Ni, and corners with 12 Ni. Through its 4 P, Ni shares edges with 3 Sc and 3 Ni, and corners with 6 Sc and 6 Ni (Ni–P–Ni 113°).", "Another structure of this formula, one built by analogy with a form of YNi₂P₂, in space group I4/mmm, lies 30 meV per atom below the crystal. That structure has a formation energy of −1.013 eV per atom and 12.9 Å³ per atom, and is listed with 5 atoms in its primitive cell. On its own mesh of k-points, that structure's gap is zero in r²SCAN.", "No lower state came from starting with parallel or opposed spins. The first, coarse run had moments, which died in the relaxation."]}, "run_times": {"relaxation_and_ground_state": ["The learned potential PET-OMat, first guess at the structure, which DFT may not use (5 atoms): 13 s on 4 vCPUs (Intel Xeon).", "r²SCAN single point, 14 runs: from 6 s (5 atoms, 144 k-points, spin-polarised) to 13 s (10 atoms, 225 k-points, spin-polarised, light settings) on 4 vCPUs (Intel Xeon), summing to 2.3 min.", "r²SCAN single point, 4 runs (10 atoms, 288 k-points, spin-polarised, light settings): 7 to 11 s each on 16 vCPUs (Intel Xeon), summing to 34 s.", "r²SCAN relaxation, 3 runs (5 atoms): from 6 s (1,352 k-points, 4 steps) to 8 s (600 k-points, spin-polarised, 6 steps) on 16 vCPUs (Intel Xeon), summing to 22 s.", "r²SCAN single point with band energies (5 atoms, 756 k-points, bands at 333 k-points): 14 s on 4 vCPUs (Intel Xeon).", "Together these used 26 vCPU-minutes."]}}